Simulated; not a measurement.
{"formula": "CePt", "space_group": "Cmcm", "property": "formation and cohesive energy", "units": {"formation energy": "eV per atom", "cohesive energy": "eV per atom"}, "notes": ["The measured volume is a single paper's, mostly at room temperature, and other papers' can differ from it by 1 or 2%.", "These energies are for 0 K, without zero-point motion, and without spin–orbit coupling unless their method names it.", "The starting structure is a measured one from the Crystallography Open Database, with 4 atoms in the primitive cell.", "Each ground state has the lowest of a few collinear magnetic orders, which needn't be the real crystal's.", "A method without structure_from relaxed the crystal itself. Its time sums all of its runs on this crystal, with any search of magnetic orders. A method with structure_from starts from that ground state, whose runs its time leaves out, and so does one with relaxed_again_from, which then relaxes the crystal by its own method. Runs on elements and free atoms, which many crystals share, are mostly left out too. Machines differ, so like runs' times can differ severalfold. K-points are counted before symmetry."], "calculated": {"learned potentials": [{"method": "MACE-MPA-0 (a learned potential that was trained on PBE), at its own relaxed structure and not DFT's", "program": "UPET 0.3.1; MACE 0.3.16; ASE 3.30", "values": {"formation energy": -1.085}, "vCPU_hours": 0.36, "longest_run": "The learned potentials MACE-MPA-0, PET-OMat and PET-OMATPES, relaxation in each (36 atoms): 70 s on 4 vCPUs (AMD EPYC)", "time_is_shared_with": ["PET-OMATPES", "PET-OMat"]}, {"method": "PET-OMat (a learned potential that was trained on PBE), at its own relaxed structure and not DFT's", "program": "UPET 0.3.1; MACE 0.3.16; ASE 3.30", "values": {"formation energy": -1.08}, "vCPU_hours": 0.36, "longest_run": "The learned potentials MACE-MPA-0, PET-OMat and PET-OMATPES, relaxation in each (36 atoms): 70 s on 4 vCPUs (AMD EPYC)", "time_is_shared_with": ["PET-OMATPES", "MACE-MPA-0"]}, {"method": "PET-OMATPES (a learned potential that was trained on r²SCAN), at its own relaxed structure and not DFT's", "program": "UPET 0.3.1; MACE 0.3.16; ASE 3.30", "values": {"formation energy": -1.226}, "vCPU_hours": 0.36, "longest_run": "The learned potentials MACE-MPA-0, PET-OMat and PET-OMATPES, relaxation in each (36 atoms): 70 s on 4 vCPUs (AMD EPYC)", "time_is_shared_with": ["PET-OMat", "MACE-MPA-0"]}], "the local density approximation": [{"method": "LDA", "program": "our DFT code", "notes": ["Its PAW files were made for PBE, and in tests two programs' LDA formation energies typically differed by 0.01 eV per atom, and by 0.02 in oxides."], "values": {"formation energy": -0.942}, "volume_above_measured_percent": -7.5, "magnetic_order": "ferromagnetic, undecided", "vCPU_hours": 3.6, "longest_run": "Our DFT code, LDA relaxation (4 atoms, 480 k-points, spin-polarised, 8 steps): 3.2 min on 4 vCPUs (Intel Xeon)"}], "GGAs": [{"method": "AM05", "program": "VASP 6.6.1", "values": {"formation energy": -0.938}, "volume_above_measured_percent": -5.5, "magnetic_order": "ferromagnetic, undecided"}, {"method": "BLYP", "program": "our DFT code", "values": {"formation energy": -1.31}, "volume_above_measured_percent": 7.5, "magnetic_order": "antiferromagnetic, undecided", "vCPU_hours": 34, "longest_run": "Our DFT code, BLYP single point (16 atoms, 576 k-points, spin-polarised): 19 min on 32 vCPUs (AMD EPYC)"}, {"method": "PBE", "program": "VASP 6.6.1", "values": {"formation energy": -1.068}, "volume_above_measured_percent": -0.3, "magnetic_order": "ferromagnetic, undecided"}, {"method": "PBE", "program": "our DFT code", "values": {"formation energy": -1.064}, "volume_above_measured_percent": -0.4, "magnetic_order": "ferromagnetic, undecided", "vCPU_hours": 3.7, "longest_run": "Our DFT code, PBE relaxation (4 atoms, 2,160 k-points, spin-polarised, 6 steps): 3.1 min on 16 vCPUs (Intel Xeon)"}, {"method": "PBEsol", "program": "our DFT code", "values": {"formation energy": -0.958}, "volume_above_measured_percent": -5.3, "magnetic_order": "ferromagnetic, undecided", "vCPU_hours": 3.3, "longest_run": "Our DFT code, PBEsol relaxation (4 atoms, 400 k-points, spin-polarised, 7 steps): 4.2 min on 4 vCPUs (Intel Xeon)"}, {"method": "PBEsol", "program": "VASP 6.6.1", "values": {"formation energy": -0.966}, "volume_above_measured_percent": -5.3, "magnetic_order": "ferromagnetic, undecided"}, {"method": "revPBE", "program": "our DFT code", "values": {"formation energy": -1.092}, "volume_above_measured_percent": 1.6, "magnetic_order": "ferromagnetic, undecided", "vCPU_hours": 2.6, "longest_run": "Our DFT code, revPBE single point (8 atoms, 160 k-points, spin-polarised, light settings): 2.1 min on 4 vCPUs (Intel Xeon)"}, {"method": "RPBE", "program": "our DFT code", "values": {"formation energy": -1.1}, "volume_above_measured_percent": 2.5, "magnetic_order": "antiferromagnetic", "vCPU_hours": 5.4, "longest_run": "Our DFT code, RPBE relaxation (4 atoms, 420 k-points, spin-polarised, 6 steps): 3.5 min on 4 vCPUs (Intel Xeon)"}], "GGAs with dispersion forces": [{"method": "optB86b-vdW", "program": "VASP 6.6.1", "values": {"formation energy": -1.044}, "volume_above_measured_percent": -2.7, "magnetic_order": "ferromagnetic, undecided"}, {"method": "PBE+D3", "program": "our DFT code", "values": {"formation energy": -0.958}, "volume_above_measured_percent": -4.4, "magnetic_order": "ferromagnetic, undecided", "vCPU_hours": 1.9, "longest_run": "Our DFT code, PBE+D3 single point (8 atoms, 210 k-points, spin-polarised, light settings): 1.9 min on 4 vCPUs (Intel Xeon)"}, {"method": "rev-vdW-DF2", "program": "VASP 6.6.1", "values": {"formation energy": -1.057}, "volume_above_measured_percent": -2.3, "magnetic_order": "ferromagnetic, undecided"}, {"method": "revPBE+D3", "program": "our DFT code", "values": {"formation energy": -0.886}, "volume_above_measured_percent": -5.9, "magnetic_order": "ferromagnetic, undecided", "vCPU_hours": 3.1, "longest_run": "Our DFT code, revPBE+D3 single point (8 atoms, 210 k-points, spin-polarised, light settings): 4.3 min on 4 vCPUs (Intel Xeon)"}, {"method": "rVV10", "program": "VASP 6.6.1", "values": {"formation energy": -1.112}, "volume_above_measured_percent": 3.5, "magnetic_order": "ferromagnetic, undecided"}, {"method": "vdW-DF-cx", "program": "VASP 6.6.1", "values": {"formation energy": -0.991}, "volume_above_measured_percent": -4.5, "magnetic_order": "ferromagnetic"}, {"method": "vdW-DF3-opt2", "program": "VASP 6.6.1", "values": {"formation energy": -1.049}, "volume_above_measured_percent": -2.7, "magnetic_order": "ferromagnetic, undecided"}, {"method": "BEEF-vdW, with its ensemble's spread", "program": "VASP 6.6.1", "relaxed_again_from": "r²SCAN", "magnetic_order_of_its_ground_state": "ferromagnetic, undecided", "uncertainty_of_the_calculation": {"formation energy": 0.2}, "values": {"formation energy": -1.113}}], "meta-GGAs": [{"method": "LAK", "program": "VASP 6.6.1", "values": {"formation energy": -1.327}, "volume_above_measured_percent": 9.6, "magnetic_order": "ferromagnetic, undecided", "notes_on_the_results": {"notes": ["Its formation energy is from fcc Ce (space group Fm-3m, antiferromagnetic in LAK) and fcc Pt (space group Fm-3m, ferromagnetic in LAK, unlike the real metal)."]}}, {"method": "revTPSS", "program": "VASP 6.6.1", "notes": ["In our tests this functional took one or more elements, which it isn't run on, to energies that seem too low by over 0.1 eV per atom. A compound could do the same."], "values": {"formation energy": -0.892}, "volume_above_measured_percent": -4.2, "magnetic_order": "ferromagnetic, undecided"}, {"method": "r²SCAN", "program": "our DFT code", "values": {"formation energy": -1.208, "cohesive energy": 6.03}, "volume_above_measured_percent": 1.4, "magnetic_order": "ferromagnetic, undecided", "vCPU_hours": 6.2, "longest_run": "Our DFT code, r²SCAN relaxation (4 atoms, 2,160 k-points, spin-polarised, 8 steps): 5.3 min on 16 vCPUs (Intel Xeon)"}, {"method": "r²SCAN+D3", "program": "our DFT code", "values": {"formation energy": -1.148}, "volume_above_measured_percent": -0.7, "magnetic_order": "ferromagnetic", "vCPU_hours": 6.3, "longest_run": "Our DFT code, r²SCAN+D3 relaxation (8 atoms, 1,080 k-points, spin-polarised, 9 steps): 10 min on 16 vCPUs (Intel Xeon)"}, {"method": "r²SCAN+D4", "program": "our DFT code", "values": {"formation energy": -1.178}, "volume_above_measured_percent": 0.3, "magnetic_order": "ferromagnetic, undecided", "vCPU_hours": 6.4, "longest_run": "Our DFT code, r²SCAN+D4 relaxation (4 atoms, 2,160 k-points, spin-polarised, 8 steps): 7.6 min on 16 vCPUs (Intel Xeon)"}, {"method": "r²SCAN+rVV10", "program": "our DFT code", "values": {"formation energy": -1.142, "cohesive energy": 6.38}, "volume_above_measured_percent": -0.6, "magnetic_order": "ferromagnetic, undecided", "vCPU_hours": 31, "longest_run": "Our DFT code, r²SCAN+rVV10 relaxation (16 atoms, 120 k-points, spin-polarised, 8 steps): 36 min on 32 vCPUs (Intel Xeon)"}, {"method": "SCAN", "program": "VASP 6.6.1", "values": {"formation energy": -1.303}, "volume_above_measured_percent": -2.7, "magnetic_order": "antiferromagnetic", "notes_on_the_results": {"notes": ["Its formation energy is from fcc Ce (space group Fm-3m) and fcc Pt (space group Fm-3m, ferromagnetic in SCAN, unlike the real metal)."]}}, {"method": "r²SCAN+rVV10, corrected for spin–orbit coupling", "program": "our DFT code", "structure_from": "r²SCAN+rVV10", "spin_orbit_shift_from": {"formation energy": "r²SCAN+rVV10+SOC in our DFT code"}, "values": {"formation energy": -1.112}, "vCPU_hours": 0.93, "longest_run": "Our DFT code, r²SCAN+rVV10+SOC single point with density of states (4 atoms, 1,755 k-points): 3.5 min on 16 vCPUs (AMD EPYC)"}], "hybrid functionals": [{"method": "B3LYP", "program": "our DFT code", "notes": ["Elemental Ce has several states of the f electrons in B3LYP, and we haven't checked that the lowest is found. So a formation energy is less sure than usual."], "values": {"formation energy": -1.526}, "volume_above_measured_percent": 9.3, "magnetic_order": "antiferromagnetic, undecided", "vCPU_hours": 42, "longest_run": "Our DFT code, B3LYP relaxation (8 atoms, 144 k-points, spin-polarised, 7 steps): 58 min on 16 vCPUs (AMD EPYC)", "notes_on_the_results": {"notes": ["Its formation energy is from double hcp Ce (space group P6_3/mmc, ferromagnetic in the lowest state that our search found in B3LYP; B3LYP puts this form 18 meV per atom lower than fcc Ce) and fcc Pt (space group Fm-3m, ferromagnetic in the lowest state that our search found in B3LYP, unlike the real metal)."]}}, {"method": "HSE06", "program": "our DFT code", "notes": ["Elemental Ce has several states of the f electrons in HSE06, and we haven't checked that the lowest is found. So a formation energy is less sure than usual."], "values": {"formation energy": -1.302}, "volume_above_measured_percent": 3.4, "magnetic_order": "ferromagnetic, undecided", "vCPU_hours": 37, "longest_run": "Our DFT code, HSE06 relaxation (8 atoms, 144 k-points, spin-polarised, 9 steps): 55 min on 16 vCPUs (AMD EPYC)", "notes_on_the_results": {"notes": ["Its formation energy is from distorted fcc Ce (space group I4/mmm, ferromagnetic in the lowest state that our search found in HSE06) and fcc Pt (space group Fm-3m, ferromagnetic in the lowest state that our search found in HSE06, unlike the real metal; the moments lower it by about 40 meV per atom)."]}}, {"method": "HSE06+D3", "program": "our DFT code", "notes": ["Elemental Ce has several states of the f electrons in HSE06+D3, and we haven't checked that the lowest is found. So a formation energy is less sure than usual."], "values": {"formation energy": -1.255}, "volume_above_measured_percent": -2.7, "magnetic_order": "ferromagnetic, undecided", "vCPU_hours": 78, "longest_run": "Our DFT code, HSE06+D3 relaxation (8 atoms, 144 k-points, spin-polarised, 12 steps): 88 min on 16 vCPUs (AMD EPYC)", "notes_on_the_results": {"notes": ["Its formation energy is from distorted fcc Ce (space group I4/mmm, ferromagnetic in the lowest state that our search found in HSE06+D3) and fcc Pt (space group Fm-3m, ferromagnetic in the lowest state that our search found in HSE06+D3, unlike the real metal; the moments lower it by about 40 meV per atom)."]}}, {"method": "HSEsol", "program": "our DFT code", "notes": ["Elemental Ce has several states of the f electrons in HSEsol, and we haven't checked that the lowest is found. So a formation energy is less sure than usual."], "values": {"formation energy": -1.275}, "volume_above_measured_percent": 0.1, "magnetic_order": "ferromagnetic, undecided", "vCPU_hours": 39, "longest_run": "Our DFT code, HSEsol relaxation (8 atoms, 144 k-points, spin-polarised, 10 steps): 52 min on 16 vCPUs (Intel Xeon)", "notes_on_the_results": {"notes": ["Its formation energy is from fcc Ce (space group Fm-3m, ferromagnetic in the lowest state that our search found in HSEsol) and fcc Pt (space group Fm-3m, ferromagnetic in the lowest state that our search found in HSEsol, unlike the real metal)."]}}, {"method": "PBE0", "program": "our DFT code", "notes": ["Elemental Ce has several states of the f electrons in PBE0, and we haven't checked that the lowest is found. So a formation energy is less sure than usual."], "values": {"formation energy": -1.315}, "volume_above_measured_percent": 3.6, "magnetic_order": "ferromagnetic, undecided", "vCPU_hours": 38, "longest_run": "Our DFT code, PBE0 single point (8 atoms, 144 k-points, spin-polarised): 42 min on 16 vCPUs (Intel Xeon)", "notes_on_the_results": {"notes": ["Its formation energy is from double hcp Ce (space group P6_3/mmc, ferromagnetic in the lowest state that our search found in PBE0; PBE0 puts this form 16 meV per atom lower than fcc Ce) and fcc Pt (space group Fm-3m, ferromagnetic in the lowest state that our search found in PBE0, unlike the real metal)."]}}, {"method": "r²SCANh", "program": "our DFT code", "notes": ["Elemental Ce has several states of the f electrons in r²SCANh, and we haven't checked that the lowest is found. So a formation energy is less sure than usual."], "values": {"formation energy": -1.363}, "volume_above_measured_percent": 3.0, "magnetic_order": "ferromagnetic, undecided", "vCPU_hours": 28, "longest_run": "Our DFT code, r²SCANh single point (4 atoms, 288 k-points, spin-polarised): 25 min on 16 vCPUs (Intel Xeon)", "notes_on_the_results": {"notes": ["Its formation energy is from double hcp Ce (space group P6_3/mmc, ferrimagnetic in the lowest state that our search found in r²SCANh; r²SCANh puts this form 228 meV per atom lower than fcc Ce) and fcc Pt (space group Fm-3m, ferromagnetic in the lowest state that our search found in r²SCANh, unlike the real metal)."]}}, {"method": "HSE06, corrected for spin–orbit coupling", "program": "our DFT code", "structure_from": "HSE06", "spin_orbit_shift_from": {"formation energy": "r²SCAN+SOC in our DFT code"}, "notes": ["Elemental Ce has several states of the f electrons in HSE06, and we haven't checked that the lowest is found. So a formation energy is less sure than usual."], "values": {"formation energy": -1.267}, "vCPU_hours": 1.3, "longest_run": "Our DFT code, r²SCAN+SOC single point with density of states (4 atoms, 1,755 k-points): 4.8 min on 16 vCPUs (AMD EPYC)", "notes_on_the_results": {"notes": ["Its formation energy is from distorted fcc Ce (space group I4/mmm, ferromagnetic in the lowest state that our search found in HSE06) and fcc Pt (space group Fm-3m, ferromagnetic in the lowest state that our search found in HSE06, unlike the real metal; the moments lower it by about 40 meV per atom)."]}}]}, "without_a_value": [{"methods": ["vdW-DF2 in VASP", "optB88-vdW in VASP", "MS2 in VASP"], "why": "It gave no result. The electrons settled in another state when the bands were calculated."}, {"methods": ["r²SCAN in ABINIT"], "why": "Our set-up doesn't run it."}, {"methods": ["r²SCAN-L in VASP", "OFR2 in VASP"], "why": "It gave no result. The electrons did not reach self-consistency."}, {"methods": ["AFQMC on cohesion, on r²SCAN in our DFT code"], "why": "Our set-up doesn't run it: This set-up of AFQMC has no energy for a free atom of Ce."}, {"methods": ["diffusion Monte Carlo on cohesion, on r²SCAN in our DFT code"], "why": "Our set-up doesn't run it: This tool has no energy for a free atom of Ce."}, {"methods": ["the RPA on formation and cohesion, on r²SCAN in our DFT code"], "why": "It gave no result. r²SCAN's electrons, on which the RPA rests, did not reach self-consistency."}]}